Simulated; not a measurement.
{"formula": "Ag4(SeO4)I2", "space_group": "Pna2_1", "property": "Bader charges", "method": {"name": "r²SCAN, with Bader's analysis of the density", "program": "our DFT code", "known_error": "In our tests on over 100 crystals, our DFT code's and VASP's mean charges of an element differed by 0.01 e in the median, and by about 0.3 e at most, in perchlorates, where our DFT code's match a calculation with all the electrons."}, "notes": ["Sites are numbered by element in the order of the structure's list, and are given only where an element's atoms differ by 0.05 e or more.", "A Bader charge is not an oxidation state: in a salt it's usually smaller, and in an alloy it also counts how the atoms share the space.", "Our own script averages the atoms' charges, and gives any maximum of the density on a bond between two like atoms of a non-metal or metalloid to those atoms.", "The values leave out spin–orbit coupling.", "The remaining notes are on the crystal's structure and ground state.", "r²SCAN puts Cu's and Ag's filled d levels too high, so such a compound's gap is typically 0.8 to 1.5 eV too narrow, and can close."], "structure": {"cell": {"a": 9.398, "b": 13.025, "c": 7.193}, "sites": [["Ag", "4a", 0.0277, 0.0227, 0], ["Ag", "4a", 0.034, 0.7609, 0.1854], ["Ag", "4a", 0.1193, 0.4114, 0.2564], ["Ag", "4a", 0.231, 0.1938, 0.1043], ["Se", "4a", 0.1856, 0.4307, 0.7583], ["I", "4a", 0.0474, 0.8139, 0.7714], ["I", "4a", 0.2402, 0.111, 0.7348], ["O", "4a", 0.1254, 0.3663, 0.9396], ["O", "4a", 0.1268, 0.3697, 0.5716], ["O", "4a", 0.1362, 0.5518, 0.7598], ["O", "4a", 0.1351, 0.9268, 0.2553]], "relaxed_in": "r²SCAN", "starting_structure": "a measured one from the Crystallography Open Database"}, "values": {"mean_charges_e": {"Ag": 0.55, "Se": 2.89, "I": -0.33, "O": -1.1}, "charges_of_unlike_sites_e": {"Ag1": 0.53, "Ag2": 0.57, "Ag3": 0.63, "Ag4": 0.47}, "mean_basin_volumes_Å3": {"Ag": 20.2, "Se": 8.4, "I": 35.9, "O": 14.8}}, "ground_state": {"method": "r²SCAN", "program": "our DFT code", "energy_above_hull_meV_per_atom": 6, "magnetic_order": "none"}, "run_times": {"this_property": ["Our DFT code, r²SCAN single point with Bader charges (44 atoms, 48 k-points): 84 s on 16 vCPUs (Intel Xeon)."]}}